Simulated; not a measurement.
{"formula": "Hf2CuSi4", "space_group": "Cmcm", "property": "vacancy", "of": {"defect": "Cu vacancy", "charge": 0}, "method": {"name": "r²SCAN supercell, relaxed in a fixed cell", "program": "dft", "known_error": "In 25 pure metals the vacancy's energy was 0.3 eV from the measured one on average and up to 1.1 eV off; no alloy or metallic compound was checked, and of magnetic compounds only two oxides, whose O vacancies were 0.3 and 0.9 eV too high."}, "notes": ["It is in a supercell of 70 atoms that repeats every 8.2 Å.", "In the compound the chemical potential of Cu is at most its element's, and wherever it is lower, the vacancy costs less by as much.", "The values leave out spin–orbit coupling."], "values": {"formation_energy_with_its_atom_put_in_its_element_eV": 1.33, "the_same_with_no_atom_moved_eV": 1.5, "element_as": "fcc Cu (space group Fm-3m)", "change_of_net_moment_muB": 0.0}, "structure": {"cell": {"a": 3.662, "b": 32.474, "c": 3.654}, "sites": [["Hf", "4c", 0, 0.0468, 0.25], ["Hf", "4c", 0, 0.3236, 0.25], ["Cu", "4c", 0, 0.75, 0.25], ["Si", "4c", 0, 0.203, 0.25], ["Si", "4c", 0, 0.4759, 0.25], ["Si", "4c", 0, 0.6122, 0.25], ["Si", "4c", 0, 0.8876, 0.25]], "relaxed_in": "r²SCAN", "starting_structure": "a calculated one from the Materials Project"}, "ground_state": {"method": "r²SCAN", "program": "dft", "energy_above_hull_meV_per_atom": 3, "magnetic_order": "none"}, "notes_on_the_results": {"notes": ["Relaxing moves the nearest atoms: 4 Si by 0.14 Å inwards; 4 Cu by 0.03 Å outwards.", "A learned potential (PET-OMat) gave DFT its first guess, and found no other low minimum by pushing the atoms around this vacancy."]}, "run_times": {"this_property": ["The learned potential PET-OMat, relaxations of a supercell with a vacancy (69 atoms, 1 defect position): 20 s on 16 vCPUs (Intel Xeon).", "r²SCAN relaxation in a fixed cell, 2 runs (16 k-points, 4 steps): 50 s (70 atoms) and 75 s (69 atoms) on 16 vCPUs.", "r²SCAN single point, 5 runs: from 42 s (14 atoms, 735 k-points) to 8.4 min (69 atoms, 147 k-points) on 16 vCPUs, summing to 14 min.", "r²SCAN single point (14 atoms, 80 k-points): 13 s on 4 vCPUs (Intel Xeon).", "Together these used 4.5 vCPU-hours.", "Its runs, timed or not, include those on the perfect crystal, but not any shared ones behind its element's energy."]}}